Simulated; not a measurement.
{"formula": "Y3Sc3NiTe2", "space_group": "P-62m", "property": "relaxed structure and formation energy", "method": {"name": "r²SCAN", "program": "dft", "known_error": "On magnetic metals in our tests, it missed measured formation enthalpies by 0.08 eV per atom and volumes by 2% on average. Its competing phases and elements may have used one too. Put on one zero, their energies agreed within 0.13 meV per atom in nine of ten, but about one magnetic run in fifty ended in another state."}, "notes": ["A learned potential took the relaxation's first steps, and DFT finished it. No distortion of lower symmetry was looked for, except any that an order of spins or orbitals brings, so the crystal may be unstable against one.", "The values with spin–orbit coupling rest on a further run, with no atom moved and the spins started along c. All the others leave it out.", "The hull is built from a list of measured and predicted phases of these elements, in the same method. Most of those were relaxed by a learned potential and then loosely by DFT, which in a few left the potential's cell as it was.", "In our tests the cohesive energies of 22 transition metals missed by 0.4 eV per atom on average, and a compound carries its elements' errors in proportion.", "The states at the Fermi level are averaged over about 0.1 eV.", "Our list of phases has no other structure of this formula, so none was compared."], "caution": "Some of these results are doubtful; see the notes after them.", "structure": {"cell": {"a": 7.972, "c": 3.969}, "sites": [["Y", "3f", 0.3905, 0, 0], ["Sc", "3g", 0.7726, 0, 0.5], ["Ni", "1a", 0, 0, 0], ["Te", "2d", "1/3", "2/3", 0.5]], "relaxed_in": "r²SCAN", "before_relaxation": {"source": "a calculated one from the Open Quantum Materials Database", "space_group": "P-62m", "cell": {"a": 8.008, "c": 3.944}, "sites": [["Y", "3f", 0.3944, 0, 0], ["Sc", "3g", 0.7704, 0, 0.5], ["Ni", "1a", 0, 0, 0], ["Te", "2d", "1/3", "2/3", 0.5]]}}, "values": {"formation_energy_eV_per_atom": -0.813, "energy_above_hull_meV_per_atom": 10, "cohesive_energy_eV_per_atom": 4.55, "band_gap_eV": 0.0, "states_at_fermi_level_per_eV_per_atom": 1.05, "unenhanced_sommerfeld_coefficient_mJ_per_K2_per_mol_of_atoms": 2.47, "density_g_per_cm3": 5.44, "volume_Å3_per_atom": 24.27, "magnetic_order": "ferromagnetic", "kind_of_order_is_decided_in_this_method": false, "net_moment_μB_per_formula_unit": 1.24, "formation_energy_with_spin_orbit_eV_per_atom": -0.808, "band_gap_with_spin_orbit_eV": 0.0, "dimensions_of_bonding": 3, "is_polar": false, "nearest_neighbours_Å": {"Sc–Ni": 2.69, "Y–Ni": 3.11, "Y–Te": 3.16}, "neighbours": {"Y": "1 Ni at 3.11 Å, 4 Te at 3.16 Å and 6 Sc (4 at 3.36 and 2 at 3.64 Å)", "Sc": "2 Ni at 2.69 Å (95° apart), 2 Sc at 3.14 Å, 2 Te at 3.17 Å and 6 Y (4 at 3.36 and 2 at 3.64 Å)", "Ni": "6 Sc at 2.69 Å and 3 Y at 3.11 Å", "Te": "6 Y at 3.16 Å and 3 Sc at 3.17 Å"}, "shortest_distances_of_other_pairs_Å": {"Y–Y": 3.97, "Ni–Ni": 3.97}, "lowest_mixture_of_other_formulas": [{"formula": "Y6NiTe5", "space_group": "C2/m", "share_of_atoms": 0.533, "formation_energy_eV_per_atom": -1.414, "structure_is_by_analogy": true}, {"formula": "Sc3Ni", "space_group": "Pnma", "share_of_atoms": 0.267, "formation_energy_eV_per_atom": -0.257, "structure_is_by_analogy": true}, {"formula": "Sc", "share_of_atoms": 0.133}, {"formula": "Y", "share_of_atoms": 0.067}], "energy_above_that_mixture_meV_per_atom": 10}, "notes_on_the_results": {"notes": ["Through its 4 Te, Y shares edges with 6 Y, and corners with 8 Y (Y–Te–Y 134°). That count leaves out Sc and Ni.", "The formation energy is relative to hcp Y (ferromagnetic in r²SCAN, unlike the real metal; the moments lower that metal by about 40 meV per Y atom), hcp Sc (ferromagnetic in r²SCAN, unlike the real metal; the moments lower that metal by about 40 meV per Sc atom), ferromagnetic fcc Ni and trigonal Te.", "The relaxed crystal is itself among the listed phases, one from our own calculations.", "The magnetic order is undecided, since the lowest states are too close to rank with confidence. DFT often gives a metal weak moments that the real one lacks, so this one's may not be real.", "Its states at the Fermi level have no value with spin–orbit coupling, since the ground state and the further runs with it and without it don't all have the same net moment, which may or may not be the coupling's doing."]}, "run_times": {"relaxation_and_ground_state": ["The learned potential PET-OMat, first guess at the structure, which DFT may not use (9 atoms): 12 s on 4 vCPUs (AMD EPYC).", "r²SCAN single point, 8 runs (9 atoms): from 23 s (54 k-points, spin-polarised) to 91 s (250 k-points, spin-polarised, light settings) on 4 vCPUs (AMD EPYC), summing to 5.8 min.", "r²SCAN single point, 2 runs (spin-polarised): 21 s (18 atoms, 5×5×5 k-mesh, light settings) and 34 s (9 atoms, 637 k-points) on 16 vCPUs (AMD EPYC).", "r²SCAN relaxation, 2 runs (9 atoms, 250 k-points, spin-polarised, 6 steps): 50 to 58 s each on 16 vCPUs (AMD EPYC).", "r²SCAN single point (9 atoms, 250 k-points, spin-polarised, light settings): 3.3 min on 4 vCPUs (AMD EPYC).", "r²SCAN single point with band energies (9 atoms, 637 k-points, bands at 128 k-points, spin-polarised): 46 s on 16 vCPUs (AMD EPYC).", "r²SCAN single point with density of states, 2 runs (9 atoms, 128 k-points, 1,024-point k-mesh for the density of states, spin-polarised): 25 s each on 16 vCPUs (AMD EPYC).", "r²SCAN+SOC single point with density of states (9 atoms, 128 k-points, 1,024-point k-mesh for the density of states): 2.5 min on 16 vCPUs (AMD EPYC).", "Together these used 2.4 vCPU-hours."]}}